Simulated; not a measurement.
{"formula": "Sn2P2Se6", "space_group": "P2_1/c", "property": "relaxed structure and ground state", "method": {"name": "PBE", "program": "VASP 6.6.1", "in_general": "The crystal is relaxed with density functional theory in VASP, a plane-wave PAW code, using PBE, a GGA functional, with spin. DFT starts from a learned potential's guess (PET-MAD or PET-OMat) where that lies near the starting structure, and from the starting structure too where the guess goes far. A few collinear magnetic orders are tried wherever a moment survives, and the relaxation keeps the starting symmetry unless such an order lowers it. All this is at 0 K, for perfectly ordered crystals, without zero-point energy, spin–orbit coupling, a Hubbard U or long-range dispersion forces. VASP gives the energies, forces and stresses, and our own optimiser moves the atoms and the cell, with the stress corrected for the finite cutoff."}, "notes": ["Its formula, as written here, counts as 2 formula units."], "values": {"volume_Å3_per_atom": 27.22, "density_g_per_cm3": 4.72, "formation_energy_eV_per_atom": -0.253, "band_gap_eV": 1.29, "least_direct_gap_eV": 1.41, "magnetic_order": "none"}, "structure": {"cell": {"a": 6.959, "b": 7.875, "c": 12.017, "beta": 124.26}, "sites": [["Sn", "4e", 0.2525, 0.1255, 0.2887], ["P", "4e", 0.123, 0.603, 0.0687], ["Se", "4e", 0.0996, 0.1934, 0.9373], ["Se", "4e", 0.2912, 0.6955, 0.9664], ["Se", "4e", 0.3772, 0.0109, 0.7673]], "relaxed_in": "PBE", "starting_structure": "a measured one from the Crystallography Open Database", "before_relaxation": {"space_group": "P2_1/c", "cell": {"a": 6.81, "b": 7.679, "c": 11.706, "beta": 124.47}, "sites": [["Sn", "4e", 0.2158, 0.1251, 0.254], ["P", "4e", 0.1249, 0.6062, 0.0649], ["Se", "4e", 0.1083, 0.1916, 0.944], ["Se", "4e", 0.2862, 0.6979, 0.9585], ["Se", "4e", 0.3787, 0.0075, 0.7693]]}}, "measured": ["Measured at an unlisted temperature: a = 6.810 Å, b = 7.679 Å, c = 11.706 Å and β = 124.47° (Soviet Physics, Crystallography 33, 761, 1988; COD 1540830). The relaxed volume is 7.8% larger. In the measured cell, the relaxed fractional coordinates put the farthest atom 0.34 Å from its measured place."], "notes_on_the_results": {"notes": ["Relaxed Sn₂P₂Se₆ (its formula unit is taken as SnPSe₃): space group P2_1/c, 20 atoms in the primitive cell, 27.22 Å³ per atom, 4.72 g/cm³", "Neighbours: Sn has 7 Se at 2.91 to 3.56 Å [1 more Se at 3.77 Å]. P has 3 Se (1 at 2.20, 1 at 2.21 and 1 at 2.24 Å) and 1 P at 2.26 Å. Se1 has 1 P at 2.20 Å and 2 Sn at 2.91 and 3.49 Å. Se2 has 1 P at 2.24 Å and 2 Sn at 2.92 and 3.22 Å. Se3 has 1 P at 2.21 Å and 2 Sn at 3.04 and 3.19 Å. The shortest Sn–P distance is 3.67 Å.", "DFT ends in this structure from the starting structure. From a learned potential's guess it ends instead in another form, with space group P2_1/c and 28.02 Å³ per atom, which is 3 meV per atom lower.", "Written out, that form is {\"group\": \"P2_1/c\", \"cell\": {\"a\": 7.318, \"b\": 7.79, \"c\": 12.122, \"beta\": 125.82}, \"sites\": [[\"Sn\", \"4e\", 0.196, 0.1301, 0.2083], [\"P\", \"4e\", 0.122, 0.6077, 0.0635], [\"Se\", \"4e\", 0.109, 0.1952, 0.9464], [\"Se\", \"4e\", 0.2527, 0.7077, 0.952], [\"Se\", \"4e\", 0.3683, 0.0045, 0.7668]]}", "Neighbours in that form: Sn has 5 Se at 2.89 to 3.20 Å [1 more Se at 3.57 Å]. P has 3 Se (1 at 2.20, 1 at 2.21 and 1 at 2.23 Å) and 1 P at 2.27 Å. Se1 has 1 P at 2.23 Å and 2 Sn at 2.89 and 3.17 Å. Se2 has 1 P at 2.20 Å and 1 Sn at 2.95 Å (P–Se–Sn 81°). Se3 has 1 P at 2.21 Å and 2 Sn at 3.02 and 3.20 Å. The shortest Sn–P distance is 3.39 Å.", "In that form the strongest bonds, judged by their lengths, form layers, and the shortest contact between those is Sn–Se at 3.57 Å.", "What follows is of the first structure, and not of that form.", "Formation energy: −0.253 eV per atom, from grey Sn (space group Fd-3m), black P (space group Cmce; measured enthalpies usually start from red P or else from white P, which lies higher) and trigonal Se (space group P3_121).", "Magnetism: no moments survive from a start with parallel spins.", "Band gap (PBE): 1.29 eV, indirect, from a point near k = (0, 0.28, 0) to a point near k = (0.5, 0.25, 0). The least direct gap is 1.41 eV, at a point near k = (0.43, 0, −0.7). Here k is in the reciprocal axes of the conventional cell."]}, "run_times": {"this_calculation": ["VASP, PBE single point, 2 runs (20 atoms, 12 k-points, spin-polarised, light settings): 54 to 91 s each on 32 vCPUs (AMD EPYC).", "The learned potential PET-OMat, finite-difference Hessian to precondition DFT's relaxation, 6 runs (20 atoms): 10 to 11 s each on 4 vCPUs (AMD EPYC), summing to 64 s.", "VASP, PBE relaxation, 6 runs (20 atoms): from 72 s (12 k-points, 3 steps) to 10 min (12 k-points, 18 steps) on 32 vCPUs (AMD EPYC), summing to 23 min.", "VASP, PBE single point with band energies (20 atoms, 24 k-points, bands at 112 k-points): 4.7 min on 32 vCPUs (AMD EPYC).", "Together these used 16 vCPU-hours."]}}